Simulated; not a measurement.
{"fragment": "SiI2", "formula": "SiI2", "face": "TaSi₂(10-12)", "about": "Part of a network of reactions for the thermal atomic layer deposition of TaSi2 on itself. The slab was cut from the crystal at rev-vdW-DF2's lattice (a = 4.800, c = 6.586 Å), and is 7.6 Å thick, with its lowest 52% of atoms held and Si outermost. In rev-vdW-DF2 it had the lowest surface energy of 24 endings of 6 low-index faces that aren't polar, each in its smallest cell, at chemical potentials midway between those of the film's equilibria with its two neighbouring solids. In rev-vdW-DF2's tests of this slab with Cl, CO and an adatom, a finer k-mesh than the energies' moved an energy of adsorption by up to 0.009 eV (0.6%), a wider cell (where the site was the same) by 0.01 eV (0.7%), and more held layers by 0.06 eV (3.8%), where the percentages are of those energies' mean size.", "method": "Plane-wave PAW DFT. rev-vdW-DF2 made the structures and vibrations, from starts that learned potentials proposed, and r²SCAN+rVV10, optB88-vdW and RPBE are single points on those structures. optB88-vdW is close kin to rev-vdW-DF2, so their agreement shows little, and RPBE has no dispersion, so it binds large fragments too weakly. A star marks what is adsorbed. Each fragment is alone in its cell on a clean face, where a film that grows is crowded and rough. Energies are electronic, with no zero-point energy unless they say so. The slab is Ta27Si60, with its lowest 45 atoms held, in a cell of 1.53 nm² by 25 Å, with a dipole correction. Its k-mesh is 2×2 shifted for structures and 3×3 shifted for energies, which are extrapolated from a Gaussian smearing of 0.2 eV. Each energy had a search for lower electronic states. rev-vdW-DF2's also tested for a magnet, and the other methods have spin only where it found one. Free molecules and solids were relaxed in rev-vdW-DF2 too, in cells and meshes of their own, and each method has one cutoff for them and the slab. Atoms count as bonded within 1.22 times the sum of their covalent radii plus 0.1 Å, and hollows of different stacking aren't told apart. Wavenumbers are with the slab held still, so by the reduced mass the stretch of a bond to one of its atoms is too low, by up to about half where that atom is much the lighter.", "search": "The learned potential PET-MAD relaxed 112 starts, which were made by docking it at random sites. It then tried 64 changes to the lowest. Another learned potential relaxed 144 more starts. DFT relaxed 6 of the proposed structures. Its state came from none of those searches' starts, but from a second search or a saddle's descent.", "known_errors": ["Against 9 binding energies of H, O and small molecules on Ru, Rh and Ir, derived from measurements, the mean absolute error was 0.33 eV (29% of the mean size) in rev-vdW-DF2, 0.49 (43%) in r²SCAN+rVV10, 0.33 (29%) in optB88-vdW and 0.29 (25%) in RPBE. In rev-vdW-DF2, all of them were too strong. RPBE's error is mostly that of NH₃ and two alkanes, which it binds too weakly or not at all. In rev-vdW-DF2, 7 differences between them of over 0.2 eV (0.61 on average) were 25% off, and 100% had the right sign. So rev-vdW-DF2 missed our pass mark (0.2 eV and 25%, with differences under 50% off and 85% right in sign). Trends between faces are barely tested. No measured case had a halogen, a precursor or a large ligand, or was on Mo or a compound.", "A random 75 early fragments were searched again, about three times as hard and from another seed. In rev-vdW-DF2 that found a state over 0.1 eV lower (3% of a mean formation energy) in 6 of them, by at most 0.8 eV. The larger ones among them had had about 50 to 65 starts on PET-MAD, where later ones have 112."], "first_starts_that_became_something_else_on_PET-MAD": {"SiI* + I*": 49, "2 I* + Si*": 15}, "adsorption_energy_eV": {"reaction": "SiI2(g) → SiI2*", "rev-vdW-DF2": -2.27, "r²SCAN+rVV10": -2.55, "optB88-vdW": -2.19, "RPBE": -1.35, "range": "1.20 eV, 57% of their mean size (0.36 eV without RPBE)", "signs": "agree"}, "formation_energy_eV": {"reaction": "2 HI(g) + SiH4(g) → SiI2* + 3 H2(g)", "rev-vdW-DF2": -2.36, "r²SCAN+rVV10": -2.37, "optB88-vdW": -2.31, "RPBE": -1.38, "range": "0.99 eV, 47% of their mean size (0.06 eV without RPBE)", "signs": "agree"}, "desorption": {"about": "Whole, by detailed balance with an ideal gas, assuming that every collision sticks with no barrier, on 15 sites a nm². It may react sooner. The adsorbate's atoms vibrate harmonically on a rigid slab, with imaginary modes and those under 50 cm⁻¹ raised to that, which understates the entropy of what is loosely bound.", "°C": [200, 300, 400], "rev-vdW-DF2_zero_point_change_on_adsorbing_eV": 0.03, "free_energy_of_adsorption_at_10_Pa_eV": {"rev-vdW-DF2": [-0.91, -0.65, -0.38], "r²SCAN+rVV10": [-1.19, -0.93, -0.66], "optB88-vdW": [-0.83, -0.56, -0.29], "RPBE": [0.01, 0.28, 0.55]}, "log10_rate_constant_per_s": {"rev-vdW-DF2": [-6.0, -2.0, 0.8], "r²SCAN+rVV10": [-9.0, -4.5, -1.3], "optB88-vdW": [-5.1, -1.3, 1.4], "RPBE": [3.8, 6.1, 7.7], "range": [12.8, 10.6, 9.0], "range_without_RPBE": [3.9, 3.2, 2.7]}}, "in_rev-vdW-DF2": {"bonded": "I to 1 Ta; Si to 1 Si and 1 Ta", "bonds_to_the_slab_Å": {"I1–Ta(s)": [3.0], "Si2–Si(s)": [2.41], "Si2–Ta(s)": [2.52]}, "own_bonds_Å": {"I1–Si2": 2.69, "Si2–I3": 2.49}, "bader_charge_e": -0.34, "bader_charges_e": {"I1": -0.35, "Si2": 0.44, "I3": -0.42}, "work_function_eV": {"clean": 4.94, "with_it": 4.83}, "d_band_centre_of_the_bonded_atoms_when_clean_eV": 0.62, "largest_move_of_a_slab_atom_Å": 0.17, "wavenumbers_cm-1": "19 29 30 61 77 101 179 207 407", "poses_and_their_eV_above_it_on_the_structures_mesh": [["I to 1 Ta; Si to 1 Si and 1 Ta", 0.0], ["Si to 1 Si and 1 Ta", 0.07], ["Si to 2 Si; I to 1 Ta", 0.1], ["I to 1 Ta; Si to 1 Si and 1 Ta", 0.13]], "structure_Å": "I1 0.00 0.00 2.18; Si2 -0.29 2.52 1.28; I3 -0.57 3.96 3.28; Ta(s) 0.68 -0.37 -0.71; Ta(s) -0.71 2.55 -1.21; Si(s) 1.72 2.05 0.02"}, "doubts": ["Some of these results are doubtful; see the notes after them."], "notes_on_the_results": {"doubts": ["In DFT 2 of its 6 starts didn't stay whole, and the lowest of those became SiI* + I*, so this minimum may be a high and short-lived one, whose energy is no guide to how strongly the face binds it."]}, "run_times": ["a search for a fragment's poses with the learned potential PET-MAD (90 atoms): 723 s on 16 vCPUs (AMD EPYC).", "relaxations with a learned potential, and not DFT (90 atoms): 19 s on one shared H100.", "rev-vdW-DF2 relaxation of a slab, 7 runs (87 to 90 atoms): 36 to 236 s each on 16 vCPUs (AMD EPYC).", "rev-vdW-DF2 single point on a slab, with a search for lower electronic states, 4 runs (87 to 90 atoms): 24 to 600 s each on 16 vCPUs (AMD EPYC, Intel Xeon).", "r²SCAN+rVV10 single point on a slab, with a search for lower electronic states, 2 runs (87 to 90 atoms): 135 to 278 s each on 16 vCPUs (AMD EPYC).", "optB88-vdW single point on a slab, with a search for lower electronic states, 2 runs (87 to 90 atoms): 43 to 97 s each on 16 vCPUs (AMD EPYC).", "RPBE single point on a slab, with a search for lower electronic states, 2 runs (87 to 90 atoms): 48 to 93 s each on 16 vCPUs (AMD EPYC).", "rev-vdW-DF2 force constants of an adsorbate by finite differences in the DFT code (90 atoms): 472 s on 16 vCPUs (AMD EPYC)."]}